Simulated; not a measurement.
{"formula": "NiAsF", "space_group": "P2_1", "property": "altermagnetism and spin splitting", "method": {"name": "r²SCAN", "program": "dft", "known_error": "Its classing of a given order agreed with a second analysis for all 137 antiferromagnets in our tests, so it is as sure as the calculated order and structure."}, "notes": ["The remaining notes are on the crystal's structure and ground state.", "r²SCAN can choose the wrong magnetic order, or give one to a crystal that really has none."], "caution": "Some of these results are doubtful; see the notes after them.", "structure": {"cell": {"a": 3.45, "b": 4.258, "c": 5.875, "beta": 93.43}, "sites": [["Ni", "2a", 0.2276, 0, 0.2961], ["As", "2a", 0.298, 0.699, 0.9623], ["F", "2a", 0.2489, 0.3188, 0.5391]], "relaxed_in": "r²SCAN", "starting_structure": "a calculated one from the Open Quantum Materials Database"}, "values": {"is_altermagnet": false, "largest_spin_moment_within_a_sphere_μB": 1.15, "best_other_order_less_best_altermagnet_meV_per_magnetic_atom": null}, "ground_state": {"method": "r²SCAN", "program": "dft", "energy_above_hull_meV_per_atom": 349, "magnetic_order": "antiferromagnetic"}, "notes_on_the_results": {"notes": ["In the calculated order, spins are opposed in all of the Ni–Ni pairs at 3.45 Å and in half at 3.64 Å. The real crystal's pattern can be another.", "It isn't an altermagnet, since a translation takes one spin's atoms to the other's, which makes the two spins' bands the same at every k-point. Of the orders that were searched, the best altermagnet lies within 1 meV per Ni of it, which is too close to rank. That compares the best order of each sort on the structure and k-points of the search's rougher runs, and so leaves out what each gains by relaxing.", "The remaining notes are on the crystal's structure and ground state.", "The crystal's relaxation began in space group Pmn2_1 with 6 atoms in the primitive cell, and didn't keep that symmetry.", "Against the structure on which the magnetic orders were first compared, the lowest one's relaxation strains the crystal by up to 5.2% and shifts atoms by up to 0.16 Å.", "Without a U, the gap in r²SCAN of a compound with moments on an open d shell can be several times too narrow."]}}